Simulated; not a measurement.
{"film": "amorphous Ga₂O₃", "defect": "an oxygen vacancy", "method": "Plane-wave PAW DFT in VASP 6.6.1, with the potentials In_d, Ga_d_GW, Zn, O and H, at 450 eV, in a periodic amorphous cell of about 72 metal atoms, made self-consistent at the one k-point (¼, ¼, ¼). Each run begins with a rough one in PBEsol, which in a charged cell gives a BRMIX warning, as it starts from neutral atoms. Every run is a single point at a structure that r²SCAN relaxed in our DFT code, in a cell that a learned potential had quenched. A defect's structure is a minimum from a search about one site. It needn't be the lowest there, nor its charge the stable one. The cell has one defect for about 100 O, and a uniform background cancels any charge. Its O are matched to the perfect film's by the least movement, which also names any vacant site, and a distance from the defect is from the nearest of that site and its H. r²SCAN and LAK are meta-GGAs, and HSE06 is a screened hybrid. A quadrupole coupling, as NMR sees it, is C_Q = eQV_zz/h, where V_zz is the largest principal value in size of the electric field gradient at the nucleus, with the atoms at rest and no spin. η is that tensor's asymmetry, from 0 to 1, and near 1 the sign of C_Q means little. Q is 2.85783 for ²H, −25.58 for ¹⁷O, 772 for ¹¹⁵In, 107 for ⁷¹Ga and 122 for ⁶⁷Zn, in mb (Pyykkö, Mol. Phys. 116, 1328, 2018), the last good to 8%. The cores are frozen, so their polarisation is left out. The atoms described are any H, any hydroxyl's O, the nearest metal to any H on metal and, where electrons are trapped, the nearby metal or pair of metals whose spheres gain most s electrons in r²SCAN. Beside an H, those must also match the metals that hold the electrons in our DFT code. If that leaves no O or no metal, the most changed one is added, which is that within 4 Å whose 1s level the defect moves most, up or down. In, Ga and Zn count as bonded to O within 2.65, 2.35 and 2.5 Å, and to H within 2.45, 2.2 and 2.25, and H to O within 1.3.", "film's_making": "The film is modelled by 8 cubic, periodic and stoichiometric cells of 180 atoms, with no surface and no hydrogen of their own. A learned potential cooled each from a melt, at 10 K/ps from 1,900 to 700 K, at no pressure. r²SCAN relaxed the cells to zero pressure, though a cube keeps a shear stress of about 1 GPa, and aged them: it put a vacancy (neutral, and +2) or a proton at each O, or a hydride beside each metal atom, relaxed, undid that and relaxed again, and kept any form that was over 0.04 eV lower with no O–O or metal–metal bond. A wider search can still find lower ones. A sputtered or ALD film isn't made so, and its structure may differ.", "known_errors": "Against PySCF's r²SCAN with all electrons in 11 small molecules, the gradients at In, Ga and Zn were on average 10 to 12% too small with the usual potentials, and 2 to 4% with semicore ones, which free the next s and p shells. With either they were about 4% too small at O, and 3% too large at H. In four cells of amorphous InGaZnO₄, semicore potentials raised In's by 10%, Ga's by 9% and Zn's by 4%. No value here is corrected for that. In five defects' cells with the usual potentials, a cutoff of 600 eV or four k-points moved an element's in r²SCAN by under 1% on average. No larger cell was tried, and no second code has repeated a film.", "lab_check": "Against seven measured couplings of Zn, Ga and O in crystalline oxides and hydroxides, r²SCAN's median miss was 20%, which misses our bar of 15%, LAK's 20% and HSE06's 18%. r²SCAN's were 20 to 26% too small at three Ga, 43% at the one Zn, and up to 17% too large at three O. With semicore potentials, which we tried afterwards, its median miss was 18%. We found none at In or H, or in a film.", "series": "Quadrupole couplings: oxygen vacancies in amorphous Ga₂O₃", "cell": {"name": "cell 2, site 114", "atoms_with_no_defect": "Ga72 O108", "side_Å": 12.88, "film's_density_g/cm³": 5.26}, "charge": "+2", "metals_about_the_vacant_site_in_the_perfect_film": "Ga4", "atoms_within_4_Å_of_the_defect_or_described_below,_by_their_numbers_in_this_cell,_xyz_in_Å": "the vacant site: 0.00 0.00 0.00; O 141: -0.49 -1.78 -0.51; Ga 34: 1.33 -1.58 -0.59; Ga 69: -2.03 -0.76 -0.14; O 112: 0.94 -0.17 -2.02; Ga 15: 0.65 1.61 -1.47; O 120: 0.83 2.13 0.34; Ga 30: 1.66 0.90 1.41; O 122: 2.45 -0.44 0.33; O 125: -2.40 0.65 1.03; O 135: 0.79 -0.20 2.60; O 76: -0.91 2.37 -1.74; O 136: -2.84 -0.05 -1.62; O 110: 1.29 -2.85 0.99; Ga 31: -0.69 -3.15 0.85; O 116: -2.44 -2.18 0.93; Ga 50: -1.80 1.45 2.69; Ga 56: 0.08 -1.03 -3.44; Ga 63: -2.43 1.71 -2.38; Ga 43: 1.33 -1.97 3.00; O 108: -1.61 3.07 1.61; O 165: 2.46 -2.47 -1.78", "nuclei": [{"nucleus": "¹⁷O of atom 120", "is": "the most changed O within 4 Å", "neighbours_(and_how_many_O_each_metal_has)": "Ga at 1.82 Å (4 O), Ga at 1.89 Å (4 O), Ga at 2.11 Å (5 O)", "from_the_defect_Å": 2.31, "in_the_perfect_film": "Ga at 1.87 Å (5 O), Ga at 1.96 Å (5 O), Ga at 1.97 Å (5 O)", "moved_from_there_Å": 0.27, "in_the_perfect_film_in_r²SCAN": {"C_Q_MHz": 6.02, "η": 0.53}, "C_Q_MHz": {"r²SCAN": 6.36, "LAK": 5.98, "HSE06": 6.55}, "η": {"r²SCAN": 0.23, "LAK": 0.24, "HSE06": 0.23}}, {"nucleus": "⁷¹Ga of atom 69", "is": "the most changed metal within 4 Å", "neighbours": "O at 1.83, 1.83, 1.87 and 1.88 Å; nearest metal Ga at 2.91 Å", "from_the_defect_Å": 2.17, "in_the_perfect_film": "O at 1.83, 1.84, 1.84 and 1.85 Å; nearest metal Ga at 3.05 Å", "moved_from_there_Å": 0.46, "in_the_perfect_film_in_r²SCAN": {"C_Q_MHz": 12.8, "η": 0.53}, "C_Q_MHz": {"r²SCAN": 29.1, "LAK": 28.9, "HSE06": 29.9}, "η": {"r²SCAN": 0.68, "LAK": 0.68, "HSE06": 0.69}}], "other_atoms_within_4_Å": {"columns": "the atom (and its neighbours), its distance from the defect in Å, C_Q in MHz in the perfect film in r²SCAN, the same here in r²SCAN, LAK and HSE06, and η here in r²SCAN", "rows": ["O 141 (Ga3) 1.92 4.91 3.96 3.70 4.12 0.74", "Ga 34 (5 O, was 6 O) 2.15 17.2 -17.3 -17.3 -17.8 0.66", "O 112 (Ga3) 2.24 3.81 5.22 4.95 5.36 0.90", "Ga 15 (4 O, was 5 O) 2.27 -12.2 -15.7 -15.6 -16.5 0.37", "Ga 30 (4 O, was 5 O) 2.36 -17.5 18.0 18.0 18.6 0.68", "O 122 (Ga3) 2.51 4.95 5.83 5.52 5.98 0.41", "O 125 (Ga3) 2.69 5.62 6.48 6.15 6.66 0.07", "O 135 (Ga3) 2.72 4.45 -4.02 -3.84 -4.16 0.93", "O 76 (Ga2) 3.08 4.85 4.86 4.54 5.03 0.84", "O 136 (Ga3) 3.27 5.11 5.14 4.96 5.23 0.50", "O 110 (Ga4) 3.28 -2.09 -1.38 -1.31 -1.46 0.66", "Ga 31 (5 O) 3.34 -15.1 -18.5 -18.6 -19.3 0.63", "O 116 (Ga3) 3.40 4.25 3.36 3.21 3.44 0.24", "Ga 50 (5 O) 3.55 10.0 9.9 9.9 10.0 0.45", "Ga 56 (4 O) 3.59 19.5 -13.7 -13.6 -14.4 0.96", "Ga 63 (4 O) 3.80 24.4 23.8 23.8 24.5 0.43", "Ga 43 (6 O) 3.83 -11.7 -14.7 -15.0 -15.2 0.25", "O 108 (Ga3) 3.83 5.57 5.50 5.18 5.70 0.29", "O 165 (Ga3) 3.91 5.76 5.84 5.46 6.06 0.12"]}, "run_times": ["r²SCAN ground state, with core levels and field gradients, in VASP, 2 runs (179 to 180 atoms): 594 to 806 s each on 16 vCPUs (AMD EPYC).", "LAK ground state, with core levels and field gradients, in VASP (179 atoms): 1,343 s on 16 vCPUs (Intel Xeon).", "HSE06 ground state, with core levels and field gradients, in VASP (179 atoms): 2,515 s on 16 vCPUs (Intel Xeon)."]}